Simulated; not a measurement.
{"formula": "KAuZrTe3", "space_group": "P2_1/m", "property": "refractive index and optical absorption", "method": {"name": "r²SCAN with spin–orbit coupling, by independent particles, with the shift that would give HSE06's gap without the coupling, and without excitons, local fields or phonons", "program": "dft", "known_error": "In our tests it missed 15 measured gaps of compounds of Tl, Pb or Bi by 0.4 eV on average, mostly too low, and eight refractive indices were 4% too high."}, "notes": ["Each transition is smeared by 0.1 eV, which limits how well an onset is placed.", "The remaining notes are on the crystal's structure and ground state.", "Without spin–orbit coupling, a narrow gap in r²SCAN+rVV10 of a compound of Sb, Te, Hg or Tl can be too wide as well as too narrow."], "caution": "Some of these results are doubtful; see the notes after them.", "structure": {"cell": {"a": 8.635, "b": 4.175, "c": 10.71, "beta": 110.66}, "sites": [["K", "2e", 0.2402, 0.25, 0.2092], ["Au", "2e", 0.4159, 0.25, 0.8918], ["Zr", "2e", 0.7981, 0.25, 0.3262], ["Te", "2e", 0.4212, 0.25, 0.64], ["Te", "2e", 0.7713, 0.25, 0.0545], ["Te", "2e", 0.9441, 0.25, 0.626]], "relaxed_in": "r²SCAN+rVV10", "starting_structure": "a calculated one from the Alexandria database"}, "values": {"refractive_index_at_long_wavelengths": 3.34, "electronic_permittivity": 11.2, "refractive_index_at_589_nm": 3.57, "refractive_index_at_589_nm_by_polarisation": {"at 6° from a": 3.29, "along b": 3.42, "nearly perpendicular to the ab plane": 3.97}, "birefringence_at_long_wavelengths": 0.68, "birefringence_at_589_nm": 0.68, "abbe_number": null, "onset_of_direct_absorption_at_1_per_μm_eV": 0.65, "onset_above_band_gap_eV": 0.32, "onset_of_direct_absorption_at_10_per_μm_eV": 1.66, "direct_absorption_at_589_nm_per_μm": 16, "efficiency_of_an_ideal_solar_cell_0.5_μm_thick_by_direct_absorption_percent": 5.4}, "ground_state": {"method": "r²SCAN+rVV10", "program": "dft", "energy_above_hull_meV_per_atom": 0, "magnetic_order": "none"}, "notes_on_the_results": {"notes": ["Every transition is moved up by 0.31 eV, which without the coupling would make the least direct gap 0.53 eV, as in HSE06. The coupling narrows r²SCAN's least direct gap by 0.07 eV, to 0.15 eV, which the shift makes 0.46 eV. It narrows r²SCAN's band gap by 0.08 eV, and the same change turns the 0.41 eV in HSE06 into 0.32 eV.", "Some polarisation reaches 1 per μm at 0.55 eV, and at 1.09 eV all of them do, a spread of 0.54 eV. The first polarisation lies along b and the last at 14° from c, 90° apart.", "Up to 7 eV, the mean ε₂, smoothed by 0.1 eV, has peaks of 10 at 3.0 eV and 10 at 4.2 eV.", "Light of 589 nm lies above the direct gap, so the index there is the real part of a complex one, which we haven't tested and which can change fast with the wavelength. The mean index rises by 0.0613 from 656 to 486 nm, for an Abbe number of 41.9, which doesn't count, since the crystal absorbs at or near those wavelengths.", "Sunlight (AM1.5G) offers 68.6 mA/cm² above the band gap of 0.32 eV, of which a film 500 nm thick on a mirror, with no reflection at its front, absorbs 61.8 by direct transitions. With only the radiative loss of a perfect absorber with that gap, a film's efficiency would be 5.4%. That is as uncertain as the absorption near the edge.", "Without the coupling, by the same functional and shift, absorption would reach 1 per μm at 0.79 eV, which is 0.38 eV above its band gap of 0.41 eV; the spread between polarisations would be 0.66 eV; at 589 nm the absorption would be 13 per μm and the index 3.58; a film's efficiency would be 8.4%.", "The shift exceeds the unshifted direct gap with the coupling, so the strength of the absorption near the edge is uncertain.", "The onsets share the error of HSE06's gap. In our tests on 27 semiconductors to which it gave under 1 eV, HSE06 missed the measured gap by 0.2 eV on average."]}, "run_times": {"this_property": ["r²SCAN single point, 2 runs (12 atoms): 21 s (30 k-points) and 61 s (120 k-points) on 4 vCPUs (Intel Xeon).", "r²SCAN single point with band energies, 2 runs (12 atoms, 60 k-points): 16 s (bands at 120 k-points) and 16 s (bands at 40 k-points) on 16 vCPUs (Intel Xeon).", "r²SCAN single point with band energies, 2 runs (12 atoms, 60 k-points, bands at 10 k-points): 34 to 37 s each on 4 vCPUs (Intel Xeon).", "HSE06 single point with band energies, 2 runs (12 atoms, 50 k-points): 23 s (bands at 4 k-points) and 62 s (bands at 9 k-points) on 16 vCPUs.", "r²SCAN+SOC single point with band energies (12 atoms, 48 k-points, with a search for the band edges over many further k-points): 30 s on 16 vCPUs (Intel Xeon).", "r²SCAN+SOC ground state and band symmetries (12 atoms, 128 k-points): 2.2 min on 16 vCPUs (AMD EPYC).", "r²SCAN+SOC single point with independent-particle optics (12 atoms, 96 k-points, 768-point k-mesh for the optics, 324 bands): 18 min on 16 vCPUs (Intel Xeon).", "r²SCAN single point with independent-particle optics (12 atoms, 96 k-points, 768-point k-mesh for the optics, 162 bands): 42 s on 16 vCPUs (AMD EPYC).", "r²SCAN single point with independent-particle optics (12 atoms, 100 k-points, 50-point k-mesh for the optics, 162 bands, k·p interpolation between the k-points): 3.1 min on 4 vCPUs (Intel Xeon).", "Together these used 6.5 vCPU-hours."]}}